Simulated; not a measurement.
{"formula": "Na2MnIr2S6", "space_group": "C2/m", "property": "electric field gradients and quadrupole couplings", "method": {"name": "r²SCAN", "program": "dft", "known_error": "These runs use the DFT code's usual PAW data, as the ground state did."}, "notes": ["The gradients are for atoms at rest. Vzz is the tensor's principal value of largest size. A coupling is the size of eQVzz/h, for the isotope's tabulated quadrupole moment Q (Stone, IAEA, INDC(NDS)-0833, 2021). A site's number counts its element's sites in the structure's order.", "Spin–orbit coupling is left out, which can move the gradients at and beside Ir. In our tests it moved some heavy elements' by next to nothing, and Bi's in Bi₂Se₃ by over half.", "The gradients are those of the magnetic state, whose order, uneven filling of the orbitals or slight distortion can give a site a gradient or an asymmetry that the structure's symmetry forbids. Where it makes a site's atoms differ, the largest is given. An NQR line leaves out the hyperfine field of that order, which would split it.", "The remaining notes are on the crystal's structure and ground state.", "With spin–orbit coupling a gap in r²SCAN is usually too narrow, so it needn't be nearer the real one than the gap without.", "r²SCAN can choose the wrong magnetic order, or give one to a crystal that really has none."], "caution": "Some of these results are doubtful; see the notes after them.", "values": {"sites": {"Na": {"Vzz_1e21_V_per_m2": -0.25, "asymmetry": 0.28, "isotope": "23Na", "quadrupole_coupling_size_MHz": 0.631, "highest_NQR_line_MHz": 0.32}, "Mn": {"Vzz_1e21_V_per_m2": 2.31, "asymmetry": 0.83, "isotope": "55Mn", "quadrupole_coupling_size_MHz": 18.4, "highest_NQR_line_MHz": 5.01}, "Ir": {"Vzz_1e21_V_per_m2": 7.06, "asymmetry": 0.28, "Vzz_axis": "at 63° to its shortest bond (to S)", "isotope": "191Ir", "quadrupole_coupling_size_MHz": 139, "highest_NQR_line_MHz": 70.6}, "S1": {"Vzz_1e21_V_per_m2": -4.15, "asymmetry": 0.5, "isotope": "33S", "quadrupole_coupling_size_MHz": 6.96, "highest_NQR_line_MHz": 3.62}, "S2": {"Vzz_1e21_V_per_m2": -4.28, "asymmetry": 0.65, "isotope": "33S", "quadrupole_coupling_size_MHz": 7.19, "highest_NQR_line_MHz": 3.84}}}, "structure": {"cell": {"a": 6.137, "b": 10.663, "c": 6.793, "beta": 107.66}, "sites": [["Na", "4g", 0, 0.1658, 0], ["Mn", "2c", 0, 0, 0.5], ["Ir", "4h", 0, 0.3326, 0.5], ["S", "4i", 0.2687, 0, 0.3108], ["S", "8j", 0.2304, 0.1671, 0.6896]], "relaxed_in": "r²SCAN", "starting_structure": "a calculated one from the Alexandria database"}, "ground_state": {"method": "r²SCAN", "program": "dft", "energy_above_hull_meV_per_atom": 33, "magnetic_order": "antiferromagnetic"}, "notes_on_the_results": {"notes": ["By Löwdin's projections in the DFT code, Ir's d orbitals hold 7.83 electrons, and dxy + dx²−y² − (dxz + dyz)/2 − dz² is −0.04, with z along the axis of Vzz. These counts move charge from anions to cations, so they compare only between sites with like neighbours, and to about 0.03 electron. A positive imbalance makes Vzz more positive, but uneven p orbitals, which aren't counted, often outweigh it.", "The gradient at Ir is less sure than the known error says.", "Where the asymmetry is near 1, Vzz's sign and axis say little.", "The remaining notes are on the crystal's structure and ground state.", "Without a U, the gap in r²SCAN of a compound with moments on an open d shell can be several times too narrow."]}, "run_times": {"this_property": ["r²SCAN single point with electric field gradients (22 atoms, 96 k-points, spin-polarised): 31 s on 16 vCPUs (Intel Xeon).", "r²SCAN single point (22 atoms, 96 k-points, spin-polarised): 92 s on 16 vCPUs (Intel Xeon).", "Together these used 33 vCPU-minutes."]}}